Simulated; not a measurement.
{"formula": "TlMoO2(PO4)", "space_group": "Fddd", "property": "lattice thermal conductivity", "of": {"temperature_K": 600}, "method": {"name": "the phonons' Boltzmann equation with three-phonon, four-phonon and isotope scattering, and wave-like tunnelling between branches, on forces from r²SCAN", "program": "The DFT code, phono3py 4.13 and FourPhonon 1.3, with our own scripts for the force constants", "known_error": "In our tests near 300 K, some in PBEsol, crystals that were too anharmonic for this method or had imaginary modes came out at 0.3 to 4 times the measured value."}, "notes": ["Wavevectors q are in the reciprocal axes of the conventional cell.", "The vibrations are calculated without spin–orbit coupling, which can shift them with such heavy atoms.", "The remaining notes are on the crystal's structure and ground state.", "The gap in r²SCAN is typically 20 to 30% too narrow, by our tests."], "caution": "Some of these results are doubtful; see the notes after them.", "values": {"conductivity_W_per_m_K": null}, "structure": {"origin_choice": 2, "cell": {"a": 10.875, "b": 12.561, "c": 15.825}, "sites": [["Tl", "16e", 0.3295, 0.125, 0.125], ["Mo", "16f", 0.125, 0.4064, 0.125], ["P", "16g", 0.125, 0.125, 0.494], ["O", "32h", 0.0335, 0.0668, 0.4338], ["O", "32h", 0.0588, 0.0415, 0.7035], ["O", "32h", 0.0693, 0.3207, 0.1987]], "relaxed_in": "r²SCAN", "starting_structure": "a measured one from the Crystallography Open Database"}, "ground_state": {"method": "r²SCAN", "program": "dft", "energy_above_hull_meV_per_atom": 0, "magnetic_order": "none"}, "notes_on_the_results": {"notes": ["The conductivity isn't settled, since the calculation gives its phonons a mean width of 19.7% of their frequencies, counting none as over 100%, which is too wide for the method, whose limit is 8%. That width may be the method's error, since the crystal has stiff bonds, with phonons up to 1161 cm⁻¹, and where such bonds swing, as in a molecular ion, this method can overstate four-phonon scattering. Without four-phonon scattering, whose calculated rates are unsure once they are so high, the mean width would be 7.7%. The fitted force constants give no imaginary phonon.", "The solution itself came to 0.68 W/(m K), as a mean over directions. That and the figures below may be far off, and count as no values. In our tests, crystals that were too anharmonic mostly came out at 0.4 to 0.9 times their measured conductivities, but CuI at 4 times. The force constants were fitted to the forces in 40 randomly displaced supercells, with Born charges found by perturbation theory with r²SCAN.", "By direction, the solution came to 0.70 W/(m K) along a, 0.59 along b and 0.74 along c.", "The heat capacity is 2.44 MJ/(m³ K). In displacements as large as classical thermal motion's, the cubic forces are 19% of the harmonic ones. The strongest bonds set that figure, which says little of a loosely held atom. Over all the modes, most of which carry little heat, the phonons' widths are on average 19.7% of their frequencies, and would be 7.7% without four-phonon scattering. Four-phonon collisions make 41% of the scattering of those that carry the heat.", "Half of the heat is carried by phonons below 216 cm⁻¹, and nine tenths below 914, in a spectrum that reaches 1161 and whose widest gap runs from 633 to 892. Half is carried by free paths of over 0.26 nm, in modes that hold 7.8% of the heat capacity. Half is carried by phonons that are faster than 1.2 km/s, and half by those that live longer than 0.23 ps. These medians follow whichever modes still carry the heat, so more scattering can raise them.", "By frequency, in steps of 200 cm⁻¹ from zero, the shares of the heat are 47, 30, 9, 3, 5 and 6%. By branch, counted from the lowest at each wavevector, the first 6 carry 9, 9, 2, 2, 0 and 0%, and the other 102 together 78%.", "These are the 8 modes with the largest shares of the heat on this mesh of 180 wavevectors, each with its number of equivalent wavevectors, its frequency, speed and lifetime, and their joint share: branch 1 at q = (1/5, 0, 1/3), ×4, 16 cm⁻¹, 1.8 km/s, 2.5 ps, 2.0%; branch 2 at q = (1/5, 1/3, 0), ×4, 18 cm⁻¹, 1.5 km/s, 2.7 ps, 1.9%; branch 1 at q = (1/5, 0, 0), ×2, 12 cm⁻¹, 1.8 km/s, 3.8 ps, 1.5%; branch 2 at q = (1/5, 0, 1/3), ×4, 17 cm⁻¹, 1.6 km/s, 2.4 ps, 1.5%; branch 2 at q = (0, 0, 1/3), ×2, 16 cm⁻¹, 1.8 km/s, 3.1 ps, 1.4%; branch 1 at q = (1/5, 1/3, 1/3), ×8, 21 cm⁻¹, 1.4 km/s, 1.4 ps, 1.3%; branch 1 at q = (0, 0, 1/3), ×2, 10 cm⁻¹, 1.7 km/s, 2.7 ps, 1.1%; branch 4 at q = (0, 1/3, 0), ×2, 28 cm⁻¹, 2.4 km/s, 0.93 ps, 1.0%. The modes nearest Γ also stand for the longer waves that the mesh misses, so their shares, and those of the lowest frequencies, depend on the mesh. The four-phonon rates are sampled at random, so the lifetime and share of a mode that is scattered mostly that way can be far off.", "It would be 15% higher without four-phonon scattering, the same with one isotope of each element, and 1% higher by relaxation times. Tunnelling between modes gives 86% of it, or 0.58 W/(m K), which is left out of the shares of the heat above. In grains of 100 nm, whose walls scatter every phonon, it is 0.68 W/(m K), or 100% as much. That includes 0.58 W/(m K) of tunnelling, which was calculated again with the walls' scattering added to the modes' widths. Of the heat in those grains, tunnelling aside, half is carried below 218 cm⁻¹ and nine tenths below 914, and the lowest three branches carry 19%. With tunnelling, the conductivity within such a grain is 0.70 W/(m K) along a, 0.59 along b and 0.74 along c. Tunnelling isn't calculated again for the mean values without four-phonon scattering and with one isotope of each element, but is held at 0.58 W/(m K).", "By the fitted force constants, the lowest optical mode at Γ is 24 cm⁻¹, with 96% of its kinetic energy on Tl; and the lowest mode of the waves that double the cell, at the zone-boundary point q = (0, 1, 0), is 20 cm⁻¹, with 86% of its kinetic energy on Tl. Under 40 cm⁻¹ the fit can be off by tens of cm⁻¹, and can hide a weak instability. A mode can be low because its atoms are heavy, so these shares needn't show which atom is held most loosely.", "At 600 K its phonons are strongly damped. Heat then also shifts their frequencies, which is left out, and can change the value by a third or more. The widths and the four-phonon share may be too high, and the conductivity too low, since the crystal has stiff bonds, with phonons up to 1161 cm⁻¹, and where such bonds swing, as in a molecular ion, this method can overstate four-phonon scattering.", "A separate calculation of its harmonic spectrum, by frozen waves, found no imaginary mode at its own wavevectors."]}, "run_times": {"this_property": ["Drawing of randomly displaced supercells: 4 s on 4 vCPUs (Intel Xeon).", "r²SCAN single point, 44 runs: from 11 s (144 atoms, 1 k-point) to 76 s (180 atoms, 4 k-points) on 16 vCPUs, summing to 18 min.", "r²SCAN DFPT permittivity and Born charges with their ground state (36 atoms, 3×3×3 k-mesh, further k-points of its own for the field's response): 15 s on 16 vCPUs (AMD EPYC).", "phono3py and FourPhonon, phonon Boltzmann transport with three-phonon scattering and randomly sampled four-phonon processes, after a fit of force constants to given forces (36 atoms, 180 three-phonon q-points): 9.7 min on 16 vCPUs (AMD EPYC).", "Together these used 7.5 vCPU-hours."]}}